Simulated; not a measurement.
{"formula": "Sc3AsPO", "space_group": "P2_1/m", "property": "relaxed structure and formation energy", "method": {"name": "r²SCAN", "program": "dft", "known_error": "On compounds other than oxides and halides in our tests, it missed measured formation enthalpies by 0.06 eV per atom and volumes by 1.6% on average. Its competing phases and elements may have used any of our builds. Put on one zero, their energies agreed within 0.13 meV per atom in nine of ten, but about one magnetic run in fifty ended in another state."}, "notes": ["A learned potential took the relaxation's first steps, and DFT finished it. No distortion of lower symmetry was looked for, except any that an order of spins or orbitals brings, so the crystal may be unstable against one.", "The hull is built from a list of measured and predicted phases of these elements, in the same method. Most of those were relaxed by a learned potential and then loosely by DFT, which in a few left the potential's cell as it was.", "In our tests the cohesive energies of 22 transition metals missed by 0.4 eV per atom on average, and a compound carries its elements' errors in proportion.", "The states at the Fermi level are averaged over about 0.1 eV.", "A label such as Sc1 counts that element's sites, in the structure's order.", "Our list of phases has no other structure of this formula, so none was compared."], "values": {"formation_energy_eV_per_atom": -2.084, "energy_above_hull_meV_per_atom": 103, "cohesive_energy_eV_per_atom": 5.61, "band_gap_eV": 0.0, "states_at_fermi_level_per_eV_per_atom": 0.32, "unenhanced_sommerfeld_coefficient_mJ_per_K2_per_mol_of_atoms": 0.75, "density_g_per_cm3": 3.76, "volume_Å3_per_atom": 18.89, "magnetic_order": "none", "dimensions_of_bonding": 3, "is_polar": false, "nearest_neighbours_Å": {"Sc–O": 2.06, "Sc–P": 2.59, "Sc–As": 2.72}, "neighbours": {"Sc1": "3 P (1 at 2.59 and 2 at 2.62 Å), 2 As at 2.72 Å and 8 Sc at 3.58 to 3.72 Å", "Sc2": "3 O (1 at 2.06 and 2 at 2.07 Å), 1 P at 2.72 Å, 2 As at 3.03 Å and 8 Sc at 3.19 to 3.71 Å [1 more As at 3.71 Å]", "Sc3": "1 O at 2.08 Å, 2 P at 2.64 Å, 3 As (2 at 2.81 and 1 at 2.84 Å) and 10 Sc at 3.29 to 3.72 Å [ScOP₂As₃ octahedron, angles 82 to 98°]", "As": "7 Sc at 2.72 to 3.03 Å", "P": "6 Sc at 2.59 to 2.72 Å", "O": "4 Sc (1 at 2.06, 2 at 2.07 and 1 at 2.08 Å)"}, "lowest_mixture_of_other_formulas": [{"formula": "ScAs", "space_group": "Fm-3m", "share_of_atoms": 0.333, "formation_energy_eV_per_atom": -1.593, "structure_is_from": "the Materials Project"}, {"formula": "Sc2O3", "space_group": "Ia-3", "share_of_atoms": 0.278, "formation_energy_eV_per_atom": -3.857, "structure_is_from": "the Materials Project"}, {"formula": "Sc3P2", "space_group": "Pnma", "share_of_atoms": 0.278, "formation_energy_eV_per_atom": -1.425, "structure_is_from": "the Materials Project"}, {"formula": "ScP", "space_group": "Fm-3m", "share_of_atoms": 0.111, "formation_energy_eV_per_atom": -1.693, "structure_is_from": "the Materials Project"}], "energy_above_that_mixture_meV_per_atom": 103}, "structure": {"cell": {"a": 7.739, "b": 3.707, "c": 8.008, "beta": 99.3}, "sites": [["Sc", "2e", 0.0923, 0.25, 0.3444], ["Sc", "2e", 0.3314, 0.25, 0.9928], ["Sc", "2e", 0.612, 0.25, 0.3485], ["As", "2e", 0.6646, 0.25, 0.7072], ["P", "2e", 0.1488, 0.25, 0.672], ["O", "2e", 0.5949, 0.25, 0.0869]], "relaxed_in": "r²SCAN", "before_relaxation": {"source": "a calculated one from the Alexandria database", "space_group": "P2_1/m", "cell": {"a": 7.748, "b": 3.725, "c": 8.041, "beta": 99.19}, "sites": [["Sc", "2e", 0.0926, 0.25, 0.3465], ["Sc", "2e", 0.3311, 0.25, 0.9927], ["Sc", "2e", 0.6125, 0.25, 0.3499], ["As", "2e", 0.6652, 0.25, 0.7082], ["P", "2e", 0.1482, 0.25, 0.6729], ["O", "2e", 0.5962, 0.25, 0.087]]}}, "notes_on_the_results": {"notes": ["Through its 2 As and 3 P, Sc1 shares edges with 9 Sc, and corners with 9 Sc (Sc–P/As–Sc 108 to 174°). Through its 2 As, 1 P and 3 O, Sc2 shares a face with 1 Sc, edges with 7 Sc, and corners with 9 Sc (Sc–P/As–Sc 108 to 159°). Through its 3 As, 2 P and 1 O, Sc3 shares a face with 1 Sc, edges with 10 Sc, and corners with 8 Sc (Sc–As/P–Sc 116 to 174°).", "The formation energy is relative to hcp Sc (ferromagnetic in r²SCAN, unlike the real metal; the moments lower that metal by about 40 meV per Sc atom), black As (not its usual form), black P (measured enthalpies usually start from red P or else from white P, which lies higher) and O₂ molecules.", "No lower state came from starting with parallel or opposed spins."]}, "run_times": {"relaxation_and_ground_state": ["The learned potential PET-MAD, first guess at the structure, which DFT may not use (12 atoms): 9 s on 4 vCPUs (AMD EPYC).", "r²SCAN single point, 5 runs (12 atoms): from 15 s (150 k-points, light settings) to 21 s (160 k-points, light settings) on 4 vCPUs (Intel Xeon), summing to 95 s.", "r²SCAN single point, 9 runs: from 8 s (12 atoms, 150 k-points, spin-polarised, light settings) to 90 s (24 atoms, 80 k-points, spin-polarised, light settings) on 16 vCPUs (Intel Xeon), summing to 4.9 min.", "r²SCAN relaxation (12 atoms, 160 k-points, 7 steps): 21 s on 16 vCPUs (Intel Xeon).", "r²SCAN single point with band energies (12 atoms, 192 k-points, bands at 296 k-points): 29 s on 16 vCPUs (Intel Xeon).", "Together these used 99 vCPU-minutes."]}}